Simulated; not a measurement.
{"formula": "Sc4C2SbTe", "space_group": "P-6m2", "property": "orbital make-up of the electronic states", "method": {"name": "r²SCAN, with Löwdin's projections of the states", "program": "our DFT code", "known_error": "In our tests on 61 crystals, our DFT code and VASP agreed within 0.05 eV on a centre and 1 point on a share nine times in ten, but another choice of orbitals often changes a share by 10 to 60% of itself, and typically moves a centre by 0.1 eV, or by 0.3 for an early metal's d and 0.7 for a metal's p."}, "notes": ["Our DFT code projects the states on free atoms' orbitals, made orthogonal by Löwdin's method, and our own script averages over energy, so counts and shares are approximate.", "A shell's centre is the mean energy of the middle 80% of its filled states, over all its element's atoms, and its marks are the means around their 10% and 90% points. Its count includes its share of the bonds, so a formally empty shell has one too.", "Energies are from the Fermi level, and states are counted down to −17 eV. A shell may have gaps between its marks, so its centre is a mean and needn't be a level. Weight in a distant band can pull a mark far out, and the centre too.", "Densities of states are of both spins, and are converged to about 5%, except beside narrow peaks and in dips. Those at the Fermi level are averaged over about 0.1 eV, so beside a steep edge they take in its tail.", "The rest of the states lies in shells that aren't named, such as most elements' outer s, or in no orbital, as between the atoms. Most metals' empty p shells aren't projected on, so their neighbours' counts and shares take in part of that weight.", "The d shell of Sc is wide enough to take in part of the neighbours' states, so its weight in the filled states and at the Fermi level can be too high.", "These states are calculated without spin–orbit coupling, which would split Sb 5p and Te 5p."], "values": {"filled_shells": {"Sc 3d": {"electrons_per_atom": 1.8, "centre_eV": null, "lower_mark_eV": null, "upper_mark_eV": -0.9}, "C 2p": {"electrons_per_atom": 3.5, "centre_eV": -2.22, "lower_mark_eV": -3.5, "upper_mark_eV": -1.6}, "Sb 5s": {"electrons_per_atom": 1.7, "centre_eV": -9.61, "lower_mark_eV": -11.2, "upper_mark_eV": -6.2}, "Sb 5p": {"electrons_per_atom": 3.7, "centre_eV": -3.01, "lower_mark_eV": null, "upper_mark_eV": -1.0}, "Te 5s": {"electrons_per_atom": 1.7, "centre_eV": -11.93, "lower_mark_eV": -13.1, "upper_mark_eV": -9.3}, "Te 5p": {"electrons_per_atom": 4.6, "centre_eV": -3.57, "lower_mark_eV": null, "upper_mark_eV": -1.1}}, "states_at_the_fermi_level_per_eV_per_atom": 0.3, "mean_states_per_eV_per_atom_in_ranges_from_the_fermi_level": {"−1.5 to 0 eV": 0.22, "−0.3 to 0 eV": 0.25, "0 to 0.3 eV": 0.31, "0 to 1.5 eV": 0.43}, "shares_at_the_fermi_level_percent": {"Sc 3d": 72, "Te 5p": 11, "Sb 5p": 11, "C 2p": 2, "the rest": 4}, "states_at_the_fermi_level_per_eV_per_atom_of_its_element": {"Sc 3d": 0.43, "C 2p": 0.021, "Sb 5s": 0.009, "Sb 5p": 0.26, "Te 5s": 0.002, "Te 5p": 0.26}}, "structure": {"cell": {"a": 3.494, "c": 13.709}, "sites": [["Sc", "2g", 0, 0, 0.3412], ["Sc", "2h", "1/3", "2/3", 0.168], ["C", "2i", "2/3", "1/3", 0.2555], ["Sb", "1a", 0, 0, 0], ["Te", "1d", "1/3", "2/3", 0.5]], "relaxed_in": "r²SCAN", "starting_structure": "a calculated one from the Open Quantum Materials Database"}, "ground_state": {"method": "r²SCAN", "program": "our DFT code", "energy_above_hull_meV_per_atom": 15, "magnetic_order": "none"}, "notes_on_the_results": {"notes": ["Part of Sc 3d lies far down, among the s bands, which pull its lower mark down to −7.9 eV, and can pull its centre too, which comes out at −2.66 eV, so neither is given as a value.", "Part of Sb 5p lies far down, among the s bands, which pull its lower mark down to −5.4 eV, so that isn't given as a value.", "Part of Te 5p lies far down, among the s bands, which pull its lower mark down to −5.6 eV, so that isn't given as a value.", "Within 1.5 eV of the Fermi level the density of states, per eV and atom and averaged over about 0.1 eV, is highest (0.75) at +0.60 eV. It stays above half of that from +0.33 to +0.93 eV. Within 1.5 eV of the Fermi level it is lowest (0.17) at −0.65 eV."]}, "run_times": {"this_property": ["Our DFT code, r²SCAN single point with density of states (8 atoms, 432 k-points, 2,420-point k-mesh for the density of states): 52 s on 4 vCPUs (AMD EPYC)."]}}